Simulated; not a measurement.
{"step": "Si2Cl6* → 2 SiCl3*", "covered_by": "I*, 7 in the cell, or 5.1 a nm²", "face": "C54-TiSi₂(111)", "about": "Part of a network of reactions for the thermal atomic layer deposition of TiSi2 on itself. The slab was cut from the crystal at rev-vdW-DF2's lattice (a = 4.805, b = 8.267, c = 8.541 Å), and is 6.9 Å thick, with its lowest 42% of atoms held and Si outermost. In rev-vdW-DF2 it had the lowest surface energy of 26 endings of 9 low-index faces that aren't polar, each in its smallest cell, at chemical potentials midway between those of the film's equilibria with its two neighbouring solids. In rev-vdW-DF2's tests of this slab with Cl, CO and an adatom, a finer k-mesh than the energies' moved an energy of adsorption by up to 0.01 eV (1.1%), a wider cell (where the site was the same) by 0.006 eV (0.5%), and more held layers by 0.04 eV (3.5%), where the percentages are of those energies' mean size. The film is taken to be this form of the crystal, though it may grow in another, or be amorphous.", "method": "Plane-wave PAW DFT in our DFT code. rev-vdW-DF2 made the structures and vibrations, from starts that learned potentials proposed, and r²SCAN+rVV10, optB88-vdW and RPBE are single points on those structures. optB88-vdW is close kin to rev-vdW-DF2, so their agreement shows little. RPBE has no dispersion, so it binds large fragments too weakly, to the slab and to each other. A star marks what is adsorbed. Energies are electronic, with no zero-point energy unless they say so. PET-MAD ran with D3 dispersion. The slab is Ti24Si48, with its lowest 30 atoms held, in a cell of 1.36 nm² by 27.5 Å, with a dipole correction. Its k-mesh is 2×2 shifted for structures and 3×3 for energies, which are extrapolated from a Gaussian smearing of 0.2 eV. Each energy had a search for lower electronic states. rev-vdW-DF2's also tested for a magnet, and the other methods have spin only where it found one. In a bond or a structure the slab's atoms are marked (s) and the layer's (l), and z is from the slab's highest atom under the layer alone. Atoms count as bonded within 1.22 times the sum of their covalent radii plus 0.1 Å, and hollows of different stacking aren't told apart. Wavenumbers are with the slab held still, so by the reduced mass the stretch of a bond to one of its atoms is too low, by up to about half where that atom is much the lighter. The layer is held still too, so the stretch of a heavy atom's bond to one of its light atoms can be several times too low. The layer's copies are spectators, and whatever the equation names is added to them. Every structure has that same count, which stay whole on the slab but are arranged anew, and its energy is taken against the layer alone, as its own search arranged it, which needn't be the lowest way. What is added can squeeze the spectators into the rest of a small cell, which can cost more than on a wide face at this coverage. Only a metal atom that is added, bare or in a complex, may bond to spectators, and not if one of its ligands is their like. Any other bond to one counts as another species, and so as another step. Whether such a layer would form, or last at a process's temperature, isn't tested here. Each reactant and product is at its lowest found, in a cell of its own with the whole layer. But Si2Cl6* was sought by landing the free molecule, so a lower form may lie behind a barrier. A path may pass through such a form, and the values still count from the given one.", "the_layer_alone_in_rev-vdW-DF2": {"copies_by_their_bonds": {"I to 1 Si and 1 Ti": 6, "I to 1 Si": 1}}, "search": "The learned potential PET-MAD began 36 scans and 80 guesses with the bonds half made, tried tops in 64 further arrangements of the spectators, and refined the lowest. DFT tried 1 of its lowest paths, and a lower one may exist. Moves between sites, of the spectators too, are taken to be faster than the step.", "known_errors": ["Against 15 barriers of small molecules on Ru, Rh, Ir and NiAl, derived from measurements (three are those of functionals that match molecular beams, one of them RPBE), the mean absolute error was 0.41 eV (46% of the mean size) in rev-vdW-DF2, 0.50 (55%) in r²SCAN+rVV10, 0.35 (39%) in optB88-vdW and 0.16 (18%) in RPBE. On average rev-vdW-DF2 put the 7 from the gas 0.56 eV (77%) too low, the 5 splittings on the surface 0.29 eV (31%) too low and the 3 recombinations 0.28 eV (22%) too high. In rev-vdW-DF2, 29 differences between them of over 0.2 eV (0.87 on average) were 58% off, and 86% had the right sign. So rev-vdW-DF2 missed our pass mark (0.2 eV and 25%, with differences under 50% off and 85% right in sign). RPBE met it. Trends between faces are barely tested. No measured case had a halogen, a precursor or a large ligand, or was on Mo or a silicide.", "That check is of clean faces. Among spectators only two values were checked, water's binding among O on Ru and CO's barrier to burning among O on Rh (with 0.44 of a layer, against the measured 0.5), and the mean absolute error was 0.18 eV (20% of the mean size) in rev-vdW-DF2, 0.33 (37%) in r²SCAN+rVV10, 0.18 (21%) in optB88-vdW and 0.27 (30%) in RPBE. These are too few for a pass.", "A lower arrangement may exist. A fragment that is no step's reactant has seldom had such a start.", "Of 161 random states and tops on covered faces, a search twice as long from another seed found one lower by over 0.1 eV for 29 (18%), by 1.12 eV at most, and only a higher one for 25. It found one for 1 of the 2 that had none.", "In 14 random cases with no spin in the narrower cells, VASP's r²SCAN+rVV10 gave the saddles' heights over their two ends within 0.008 eV of this program's on average (1.0% of their mean size), and 0.04 eV at worst."], "outcome": "The top is a saddle that was converged on DFT's forces, with a negative curvature along its mode. DFT relaxations from its two sides gave the structures before and after it. Those could stop at 0.05 eV/Å, so either may be a shelf and no true minimum.", "top_above_the_reactants_eV": {"covered": {"rev-vdW-DF2": 2.14, "r²SCAN+rVV10": 2.58, "optB88-vdW": 2.16, "RPBE": 3.44, "range": "1.30 eV, 50% of their mean size (0.44 eV without RPBE)"}}, "top_above_the_free_molecule_eV": {"covered": {"rev-vdW-DF2": 1.64, "r²SCAN+rVV10": 2.06, "optB88-vdW": 1.48, "RPBE": 3.89, "range": "2.41 eV, 106% of their mean size (0.58 eV without RPBE)", "signs": "agree"}}, "rates": {"about": "By transition-state theory, at kT/h over the highest in free energy of the top and the two sides, with no tunnelling, diffusion or count of equivalent paths. Where two fragments meet, a constant is per site, and is to be multiplied by both coverages. The adsorbate's atoms vibrate harmonically on a rigid slab, with imaginary modes and those under 50 cm⁻¹ raised to that, which understates the entropy of what is loosely bound. They leave out the layer's own vibrations and the entropy of its arrangements. The products apart have no energy here, so no rise to them is counted.", "°C": [200, 300, 400], "forward": {"rev-vdW-DF2_zero_point_change_to_the_top_eV": -0.07, "rev-vdW-DF2_prefactor_over_the_top_at_300_°C_per_s": "4.5e+12", "log10_rate_constant_per_s": {"rev-vdW-DF2": [-9.5, -5.5, -2.8], "r²SCAN+rVV10": [-14.2, -9.5, -6.1], "optB88-vdW": [-9.7, -5.8, -3.0], "RPBE": [-23.4, -17.0, -12.5], "range": [13.9, 11.5, 9.7], "range_without_RPBE": [4.7, 4.0, 3.3]}}, "from_the_gas": {"about": "Of an ideal gas that is trapped at every collision, and then either leaves or takes this step, on 15 sites a nm². It assumes a free way to where the path begins, which may be a ready hole in the layer, so the real chance may be orders of magnitude lower.", "collisions_per_site_and_s_at_10_Pa": [4900.0, 4500.0, 4100.0], "log10_chance_per_collision_if_the_way_in_is_free": {"rev-vdW-DF2": [-21.8, -18.6, -16.3], "r²SCAN+rVV10": [-26.3, -22.3, -19.4], "optB88-vdW": [-20.0, -17.1, -15.0], "RPBE": [-45.7, -38.3, -33.1], "range": [25.7, 21.2, 18.1], "range_without_RPBE": [6.3, 5.2, 4.4]}}}, "in_rev-vdW-DF2": {"apart": {"Si2Cl6*": "it lies clear of the slab"}, "along_the_path": {"before": {"eV_against_the_top_on_the_structures_mesh": -2.03, "parting_Si2–Si5_Å": 2.35, "bonded": "it lies clear of the slab"}, "top": {"eV_against_the_top_on_the_structures_mesh": 0.0, "parting_Si2–Si5_Å": 3.28, "bonded": "Cl to 1 Si; Si to 1 Si"}, "after": {"eV_against_the_top_on_the_structures_mesh": -0.37, "parting_Si2–Si5_Å": 5.46, "bonded": "Cl to 1 Si; Si to 1 Si"}}, "at_the_top": {"bonds_to_the_slab_Å": {"Cl1–Si(s)": [2.42], "Si5–Si(s)": [2.62]}, "own_bonds_Å": {"Cl1–Si2": 2.35, "Si2–Cl3": 2.13, "Si2–Cl4": 2.1, "Si5–Cl6": 2.1, "Si5–Cl7": 2.12, "Si5–Cl8": 2.11}, "bader_charge_e": -0.91, "bader_charges_e": {"Cl1": -0.68, "Si2": 1.57, "Cl3": -0.72, "Cl4": -0.72, "Si5": 1.82, "Cl6": -0.71, "Cl7": -0.75, "Cl8": -0.72}, "work_function_eV": {"the_layer_alone": 4.95, "with_it": 5.68}, "wavenumbers_cm-1": "50i 22 43 53 55 63 69 85 86 91 101 110 128 150 165 181 193 216 241 412 426 454 465 485", "to_the_nearest_spectators_Å": ["Cl7–I(l) 3.33", "Cl8–I(l) 3.39", "Cl6–I(l) 3.41"]}}, "notes": ["The clean face's top is no saddle.", "In RPBE the reactant lies above the free molecule at this structure, so barriers and rates from that state mean little there."], "doubts": ["Some of these results are doubtful; see the notes after them."], "notes_on_the_results": {"doubts": ["The top, with the layer, moves an atom of the slab by about 0.84 Å, so it doesn't simply lie on the face as that was cut.", "Past the top one product has yet to bond to the surface. DFT didn't follow the rest of the way, so the barrier may be too low."]}, "run_times": ["a search for a fragment's layers with the learned potential PET-MAD (90 atoms): 1,979 s on 16 vCPUs (AMD EPYC).", "anneals by molecular dynamics, and relaxations with a learned potential, and not DFT (79 atoms): 85 s on one shared H100.", "relaxations with a learned potential, and not DFT (79 atoms): 1 s on one shared H100.", "rev-vdW-DF2 relaxation of a slab in our DFT code, 5 runs (79 atoms): 54 to 131 s each on 16 vCPUs (AMD EPYC).", "rev-vdW-DF2 single point on a slab in our DFT code, with a search for lower electronic states, 4 runs (79 to 87 atoms): 38 to 844 s each on 16 vCPUs (AMD EPYC, Intel Xeon).", "a search for a fragment's poses with the learned potential PET-MAD (80 atoms): 564 s on 16 vCPUs (AMD EPYC).", "a search for a step's saddles with the learned potential PET-MAD, 2 runs (80 to 87 atoms): 3,281 to 4,538 s each on 16 vCPUs (AMD EPYC).", "a search for a fragment's poses among spectators with the learned potential PET-MAD (87 atoms): 494 s on 16 vCPUs (AMD EPYC).", "rev-vdW-DF2 search for a saddle and its ends in our DFT code, with the learned potential PET-MAD choosing the steps (87 atoms): 1,824 s on 16 vCPUs (Intel Xeon).", "r²SCAN+rVV10 single point on a slab in our DFT code, with a search for lower electronic states, 2 runs (79 to 87 atoms): 157 to 343 s each on 16 vCPUs (AMD EPYC, Intel Xeon).", "optB88-vdW single point on a slab in our DFT code, with a search for lower electronic states, 2 runs (79 to 87 atoms): 47 to 153 s each on 16 vCPUs (AMD EPYC, Intel Xeon).", "RPBE single point on a slab in our DFT code, with a search for lower electronic states, 2 runs (79 to 87 atoms): 47 to 82 s each on 16 vCPUs (AMD EPYC, Intel Xeon).", "rev-vdW-DF2 force constants of an adsorbate by finite differences in our DFT code, 2 runs (87 atoms): 314 to 953 s each on 16 vCPUs (AMD EPYC, Intel Xeon)."]}